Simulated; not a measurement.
{"material": "amorphous C₄₂N₂₈Si₂₅H₅ at 2.903 g/cm³", "family": "covalent amorphous films", "design": {"base": "C", "second": "H", "second_percent": 5, "third": "Si", "third_percent": 25, "fourth": "N", "fourth_percent": 28, "packing": 95}, "nominal_atomic_percent": {"C": 42.0, "H": 5.0, "N": 28.0, "Si": 25.0}, "method": "One cell of this glass, which learned potentials quenched from the melt and DFT then relaxed. One cell's values scatter about the glass's. Springs hindered gas molecules from forming while it was hot, and where there is Si they also hinder any O from bonding to C or H. The density is an input. So fast a quench leaves far more dangling bonds than a real film has, and the composition may really crystallise or unmix. VASP then calculated the cells in r²SCAN+rVV10 at one k-point, without spin. A cell counts as relaxed if no force is over 0.15 eV/Å. A learned potential proposes how the ions follow a strain or a field, and directions in which it slides are pinned. That can leave one cell's modulus a fifth too high. The moduli are Voigt's averages, an upper bound. Neighbours are counted within 0.4 Å of the sum of their covalent radii but not across four-membered rings, and their means are over the atoms other than hydrogen. The mean bond length averages each kind of bond's median, and leaves out bonds to hydrogen. The formation energy is from the elements' crystals and molecules, whose runs had their own cutoff and k-meshes, with no correction. The electrons' responses are plain r²SCAN's. The spectrum is of independent electrons on a finer mesh, with the empty bands raised by HSE06's shift. The index is at 633 nm, from ε∞ in a finite field, with that spectrum's dispersion. A defect's absorption can pull a cell's index below √ε∞.", "check_against_measurements": {"summary": "Against measurements on deposited films, at their measured densities, this method's mean error, and its root-mean-square error in a change, were: Young's modulus 15% high and 31% (9 cases, and 4 with no value); index 31% high and 76% (10 cases, and 7 with no value); dielectric constant κ 4% low and 23% (13 cases, and 1 with no value). Over amorphous materials of all sorts, they were 1% high and 2% for 50 bond lengths, and 1% high and 13% for 53 coordination numbers. The index did no better than predicting no change. No formation energy or thermal conductivity was compared.", "properties": {"Young's modulus": {"bar": "missed, with an error in a change of 31%, against a bar of 22% and 143% for predicting no change", "least_change_taken_as_resolved": "37%"}, "dielectric constant κ": {"bar": "missed, with an error in a change of 23%, against a bar of 15% and 40% for predicting no change", "least_change_taken_as_resolved": "27%"}, "mean bond length": {"bar": "missed, with an error in a change of 2.7% among films, against a bar of 2% and 22% for predicting no change", "least_change_taken_as_resolved": "4%"}, "mean coordination number": {"bar": "missed, with an error in a change of 13% (15% among films), against a bar of 10% and 69% for predicting no change", "least_change_taken_as_resolved": "17%"}}, "failed": {"refractive index": "an error in a change of 76%, against a bar of 3.5% and 18% for predicting no change"}}, "caution": "Some of these results are doubtful; see the notes after them.", "atoms_in_the_cell": {"C": 44, "H": 6, "N": 30, "Si": 26}, "density_g_per_cm3": 2.903, "youngs_modulus_gpa": 285.724, "mean_coordination": 3.44, "mean_bond_length_angstrom": 1.659, "formation_energy_ev_per_atom": -0.204, "pressure_gpa": 4.742, "bulk_modulus_gpa": 184.224, "shear_modulus_gpa": 115.071, "hse06_gap_between_levels_at_gamma_ev": 0.917, "failures": ["It gave no response to a field. The electrons didn't reach self-consistency."], "structure_from_the_learned_potential": {"cubic_cell_side_angstrom": 9.878, "positions_angstrom": {"C": [[2.918, 6.337, 7.239], [8.857, 5.208, 8.223], [6.907, 2.339, 7.024], [6.497, 6.06, 6.03], [2.146, 6.869, 8.372], [6.032, 3.003, 7.948], [3.75, 7.15, 2.028], [0.893, 6.299, 8.533], [6.546, 1.0, 6.477], [9.51, 3.157, 3.704], [6.552, 4.256, 8.35], [7.988, 9.048, 9.371], [0.073, 4.586, 5.356], [0.839, 5.3, 6.314], [6.757, 9.672, 7.222], [6.226, 8.302, 7.041], [1.753, 7.977, 0.809], [5.177, 5.735, 6.292], [7.892, 9.721, 8.086], [9.301, 2.393, 2.605], [0.689, 4.359, 1.31], [8.046, 3.291, 6.888], [0.262, 5.483, 7.607], [2.517, 7.894, 9.267], [4.833, 7.929, 7.223], [3.041, 5.129, 4.943], [9.503, 8.868, 9.61], [2.247, 5.711, 6.16], [1.823, 6.02, 2.797], [4.449, 6.439, 7.346], [7.235, 7.211, 6.645], [9.863, 6.594, 9.578], [0.212, 7.715, 0.681], [9.048, 2.546, 4.875], [4.619, 4.95, 5.213], [2.892, 5.606, 3.559], [9.016, 3.449, 5.881], [6.871, 5.492, 4.799], [2.367, 6.803, 1.593], [5.683, 5.176, 4.167], [0.553, 5.213, 2.672], [4.065, 5.714, 2.535], [7.858, 4.334, 7.829], [0.157, 4.443, 3.937]], "H": [[7.343, 8.179, 9.486], [7.849, 6.927, 7.512], [0.001, 8.519, 8.636], [0.729, 5.103, 0.527], [2.469, 6.052, 0.783], [7.818, 5.611, 4.311]], "N": [[3.64, 0.313, 2.23], [8.286, 9.698, 2.09], [6.008, 1.696, 3.57], [6.212, 1.422, 0.922], [8.72, 5.921, 9.405], [4.874, 9.186, 9.742], [4.549, 3.062, 2.136], [1.99, 3.607, 1.194], [1.237, 1.973, 8.578], [3.164, 2.025, 4.414], [3.326, 0.163, 7.287], [8.948, 0.618, 7.794], [5.442, 5.466, 2.884], [4.135, 4.389, 9.504], [2.526, 8.841, 4.876], [7.778, 6.835, 2.247], [8.693, 1.89, 0.079], [3.682, 1.796, 9.622], [3.29, 2.908, 7.074], [1.214, 1.251, 5.995], [9.775, 8.75, 5.955], [5.89, 6.436, 0.312], [7.357, 8.88, 4.374], [0.956, 9.859, 3.398], [1.229, 0.954, 0.897], [5.771, 8.575, 2.213], [4.842, 9.459, 4.642], [9.578, 7.368, 3.994], [7.331, 3.998, 1.554], [8.706, 1.198, 4.837]], "Si": [[6.38, 0.442, 4.746], [8.41, 7.927, 5.284], [9.462, 6.8, 2.361], [2.048, 0.734, 4.628], [3.863, 9.027, 5.975], [0.9, 8.383, 4.607], [7.697, 0.629, 0.665], [4.307, 1.759, 3.203], [3.61, 4.249, 1.291], [4.341, 8.686, 3.147], [2.253, 1.541, 7.314], [8.941, 3.245, 1.123], [7.326, 8.431, 2.737], [6.26, 2.702, 2.085], [5.045, 7.799, 0.87], [6.755, 5.64, 1.613], [9.191, 0.74, 3.159], [1.913, 9.662, 1.79], [5.299, 5.486, 8.897], [2.066, 2.212, 0.196], [3.5, 3.394, 5.472], [4.309, 2.971, 8.504], [0.091, 0.875, 9.334], [3.789, 8.893, 8.482], [4.683, 0.77, 0.657], [9.561, 0.528, 6.227]]}}, "structure_relaxed_by_dft": {"cubic_cell_side_angstrom": 9.878, "positions_angstrom": {"C": [[2.9, 6.326, 7.232], [8.837, 5.2, 8.206], [6.883, 2.348, 7.051], [6.508, 6.026, 6.101], [2.124, 6.873, 8.353], [6.049, 2.973, 8.07], [3.738, 7.149, 2.041], [0.864, 6.315, 8.509], [6.532, 1.031, 6.496], [9.52, 3.136, 3.685], [6.529, 4.238, 8.41], [8.013, 9.042, 9.336], [0.047, 4.577, 5.332], [0.813, 5.289, 6.3], [6.748, 9.646, 7.233], [6.212, 8.312, 7.091], [1.752, 7.944, 0.805], [5.189, 5.711, 6.342], [7.932, 9.711, 8.048], [9.367, 2.383, 2.571], [0.712, 4.366, 1.312], [7.975, 3.32, 6.847], [0.237, 5.475, 7.592], [2.538, 7.862, 9.282], [4.787, 7.936, 7.189], [3.044, 5.134, 4.951], [9.523, 8.875, 9.603], [2.23, 5.699, 6.146], [1.831, 6.014, 2.801], [4.425, 6.44, 7.357], [7.224, 7.199, 6.701], [9.838, 6.593, 9.563], [0.213, 7.717, 0.673], [9.012, 2.547, 4.844], [4.622, 4.98, 5.214], [2.922, 5.585, 3.541], [8.977, 3.439, 5.846], [6.864, 5.523, 4.818], [2.368, 6.787, 1.595], [5.689, 5.216, 4.172], [0.56, 5.214, 2.665], [4.082, 5.727, 2.537], [7.824, 4.351, 7.8], [0.147, 4.438, 3.916]], "H": [[7.358, 8.172, 9.418], [7.842, 6.956, 7.579], [0.037, 8.527, 8.63], [0.779, 5.106, 0.528], [2.512, 6.035, 0.786], [7.832, 5.606, 4.352]], "N": [[3.646, 0.331, 2.231], [8.283, 9.68, 2.081], [6.024, 1.725, 3.577], [6.214, 1.415, 0.942], [8.701, 5.916, 9.412], [4.875, 9.191, 9.744], [4.548, 3.062, 2.133], [1.991, 3.59, 1.224], [1.246, 1.98, 8.581], [3.168, 2.034, 4.416], [3.293, 0.161, 7.282], [8.962, 0.628, 7.772], [5.452, 5.457, 2.86], [4.09, 4.398, 9.502], [2.542, 8.875, 4.857], [7.777, 6.833, 2.251], [8.693, 1.877, 0.081], [3.687, 1.796, 9.643], [3.321, 2.901, 7.075], [1.203, 1.268, 5.975], [9.77, 8.767, 5.949], [5.891, 6.431, 0.314], [7.351, 8.86, 4.387], [0.96, 9.858, 3.39], [1.245, 0.925, 0.882], [5.767, 8.565, 2.218], [4.87, 9.51, 4.649], [9.597, 7.374, 3.991], [7.351, 3.99, 1.565], [8.652, 1.18, 4.793]], "Si": [[6.461, 0.485, 4.75], [8.403, 7.899, 5.3], [9.461, 6.796, 2.356], [2.046, 0.748, 4.617], [3.877, 9.035, 5.969], [0.907, 8.387, 4.613], [7.681, 0.615, 0.66], [4.32, 1.767, 3.22], [3.608, 4.261, 1.293], [4.351, 8.728, 3.166], [2.246, 1.561, 7.297], [8.957, 3.254, 1.109], [7.321, 8.421, 2.749], [6.259, 2.717, 2.095], [5.034, 7.795, 0.866], [6.755, 5.635, 1.619], [9.208, 0.734, 3.123], [1.917, 9.638, 1.793], [5.259, 5.503, 8.902], [2.077, 2.204, 0.209], [3.533, 3.41, 5.476], [4.308, 2.971, 8.525], [0.107, 0.878, 9.338], [3.778, 8.886, 8.481], [4.683, 0.766, 0.67], [9.546, 0.557, 6.183]]}}, "notes_on_the_results": {"known_limit": "A later test found that the cells of amorphous C₄₂N₂₈Si₂₅H₅ at 2.903 g/cm³ (a packing of 95) have partly unmixed. On average, C is 62% of the atoms in a cell's richer half and 18% in the other, where a random mix would give about 50% and 34%. The means over the cells may therefore depend on their size, and needn't be a uniform film's. "}, "run_times": ["melt and quenches on learned NEPs in LAMMPS, and an anneal on PET-MAD-S 1.6, 6 runs (103 to 106 atoms): 5,315 to 5,625 s each on 4 vCPUs (AMD EPYC).", "r²SCAN+rVV10 relaxation in VASP, 4 runs (103 to 106 atoms): 358 to 1,631 s each on 16 vCPUs (AMD EPYC).", "a step, with no result, 3 runs: 43 to 4,077 s each on 16 vCPUs (AMD EPYC, Intel Xeon).", "r²SCAN+rVV10 elastic constants in VASP, 4 runs (103 to 106 atoms): 560 to 742 s each on 16 vCPUs (AMD EPYC).", "HSE06 levels in VASP, 3 runs (103 to 106 atoms): 135 to 514 s each on 16 vCPUs (AMD EPYC).", "r²SCAN optical spectrum in VASP, 3 runs (103 to 106 atoms): 233 to 347 s each on 16 vCPUs (AMD EPYC)."]}